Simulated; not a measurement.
{"material": "amorphous Zr₅₀Ni₂₄B₁₉Ir₇", "family": "amorphous metals", "design": {"base": "Zr", "second": "Ir", "second_percent": 7, "third": "B", "third_percent": 19, "fourth": "Ni", "fourth_percent": 24}, "nominal_atomic_percent": {"B": 19.0, "Ir": 7.0, "Ni": 24.0, "Zr": 50.0}, "method": "One cell of this glass, which learned potentials quenched from the melt and DFT then relaxed. One cell's values scatter about the glass's. So fast a quench leaves more disorder than a real glass has, and the composition may really crystallise or unmix. VASP then calculated the cells in r²SCAN at one k-point, without spin. A cell counts as relaxed if no force is over 0.15 eV/Å. For the moduli, our DFT code relaxed the atoms of this cell further, to a tolerance of 0.01 eV/Å, in r²SCAN at one k-point, at VASP's volume and with spin treated as in VASP. No atom moved by more than 0.02 Å. Our DFT code then relaxed the atoms again under each of six strains, at ±1%. A cell gives no moduli if an atom then moves by over 0.15 Å. One k-point is coarse for a metal, so a finer mesh could move the moduli either way. The moduli are Voigt's averages, an upper bound. Neighbours are counted within the mean of their solid-angle shells (but within 0.4 Å of the sum of their covalent radii for a pair of B or P with B, Si, P or Ge), and their means are over the atoms. The mean bond length averages each kind of bond's median. The formation energy is from the elements' crystals and molecules, whose runs had their own cutoff and k-meshes, with no correction.", "check_against_measurements": {"summary": "Against measurements on amorphous metals, this method's mean error, and its root-mean-square error in a change, were: density 3% high and 9% (31 cases); Young's modulus 9% low and 17% (58 cases, and 2 with no value). Over amorphous materials of all sorts, they were 1% high and 2% for 50 bond lengths, and 1% high and 13% for 53 coordination numbers. No formation energy or thermal conductivity was compared. Magnetisations were compared almost only for alloys rich in Fe, Co and Ni. The spins start parallel, so a dilute alloy can keep a moment here and really be no ferromagnet, as Co₄₅Y₅₅ did, with 0.12 T. Moduli for which DFT relaxed the atoms under strain, as here, weren't compared with measurements. In those that were, a learned potential proposed how the atoms shift, which relaxes them less fully, and so gives stiffer values. So this record's method is probably further below measured moduli, on average, than that comparison shows.", "properties": {"density": {"bar": "missed, with an error in a change of 9%, against a bar of 5.5% and 80% for predicting no change", "least_change_taken_as_resolved": "10%"}, "Young's modulus": {"bar": "unchecked", "least_change_taken_as_resolved": "22%"}}}, "atoms_in_the_cell": {"B": 19, "Ir": 7, "Ni": 24, "Zr": 50}, "density_g_per_cm3": 7.706, "youngs_modulus_gpa": 94.771, "mean_coordination": 11.66, "mean_bond_length_angstrom": 2.83, "formation_energy_ev_per_atom": -0.388, "bulk_modulus_gpa": 136.868, "shear_modulus_gpa": 34.223, "failures": [], "structure_from_the_learned_potential": {"cubic_cell_side_angstrom": 11.768, "positions_angstrom": {"B": [[8.491, 8.273, 4.138], [8.411, 9.597, 5.279], [4.593, 0.962, 2.603], [3.005, 4.898, 0.772], [9.025, 3.71, 5.788], [9.868, 0.796, 8.048], [7.445, 11.232, 0.847], [1.553, 8.155, 8.52], [5.438, 7.929, 7.144], [9.424, 1.387, 2.927], [3.409, 1.639, 11.019], [5.246, 8.519, 8.698], [1.956, 4.606, 7.675], [0.865, 5.826, 4.399], [3.204, 10.186, 0.274], [1.631, 2.141, 4.98], [4.06, 7.373, 3.683], [9.626, 5.599, 9.848], [6.607, 9.885, 1.479]], "Ir": [[6.567, 6.274, 6.351], [3.372, 9.352, 4.22], [8.835, 1.688, 9.949], [11.362, 8.068, 7.462], [1.377, 10.252, 7.658], [8.062, 6.871, 11.314], [9.711, 7.695, 2.378]], "Ni": [[2.877, 1.739, 3.498], [9.464, 3.23, 3.831], [9.37, 10.87, 9.39], [2.336, 11.676, 11.191], [1.626, 9.151, 0.578], [7.142, 1.744, 0.192], [4.82, 0.892, 7.427], [7.174, 3.252, 4.674], [4.199, 7.284, 5.724], [5.352, 4.45, 9.337], [9.199, 2.931, 1.503], [4.141, 6.0, 2.112], [0.926, 3.05, 8.367], [0.343, 11.637, 0.572], [5.597, 10.811, 3.004], [7.306, 11.447, 10.559], [5.018, 2.828, 3.654], [1.002, 4.966, 0.576], [7.334, 11.254, 5.374], [9.001, 5.358, 1.324], [2.558, 0.329, 5.655], [8.714, 7.955, 6.295], [5.323, 10.863, 9.101], [2.47, 5.251, 5.777]], "Zr": [[2.293, 4.169, 3.255], [2.755, 3.902, 10.109], [6.158, 8.733, 4.751], [2.61, 11.248, 2.404], [2.725, 0.635, 8.808], [6.728, 3.722, 7.113], [7.057, 7.52, 2.026], [5.031, 5.222, 4.494], [11.427, 9.754, 2.027], [5.022, 11.678, 0.34], [5.051, 0.623, 4.989], [9.92, 3.194, 8.146], [10.143, 10.402, 6.989], [2.215, 6.959, 11.224], [9.019, 9.512, 0.082], [11.764, 1.399, 3.314], [6.953, 4.295, 2.078], [4.343, 8.703, 1.619], [11.126, 4.903, 2.629], [3.288, 9.349, 9.816], [10.949, 6.947, 0.069], [10.763, 3.775, 11.247], [7.035, 1.318, 2.719], [5.102, 5.908, 11.475], [10.855, 7.608, 4.722], [0.274, 5.896, 8.929], [11.68, 4.037, 5.679], [1.56, 2.217, 0.746], [7.457, 0.676, 7.786], [7.167, 9.557, 7.709], [9.508, 8.039, 9.25], [6.219, 8.988, 10.918], [8.38, 5.739, 4.38], [1.776, 7.588, 6.04], [0.201, 9.573, 10.187], [1.657, 7.311, 2.703], [3.696, 6.373, 8.198], [3.34, 2.961, 6.543], [0.336, 1.118, 6.796], [8.61, 10.504, 3.062], [9.378, 5.78, 7.254], [7.771, 4.078, 10.723], [0.884, 10.284, 4.961], [3.982, 9.946, 6.883], [9.268, 1.271, 5.412], [4.548, 2.944, 1.004], [5.53, 1.903, 9.775], [9.626, 0.626, 0.618], [6.888, 6.596, 8.91], [11.543, 0.907, 9.817]]}}, "structure_relaxed_by_dft": {"cubic_cell_side_angstrom": 11.746, "positions_angstrom": {"B": [[8.456, 8.249, 4.14], [8.423, 9.59, 5.259], [4.584, 0.943, 2.617], [2.989, 4.817, 0.736], [9.082, 3.71, 5.827], [9.866, 0.757, 8.002], [7.425, 11.302, 0.845], [1.65, 8.135, 8.502], [5.415, 7.857, 7.114], [9.38, 1.344, 2.98], [3.431, 1.675, 11.005], [5.242, 8.466, 8.688], [1.916, 4.623, 7.588], [0.862, 5.808, 4.342], [3.133, 10.211, 0.323], [1.616, 2.22, 4.978], [4.032, 7.403, 3.656], [9.6, 5.576, 9.822], [6.61, 9.901, 1.409]], "Ir": [[6.551, 6.196, 6.315], [3.404, 9.38, 4.242], [8.898, 1.67, 9.953], [11.311, 7.999, 7.421], [1.311, 10.237, 7.666], [7.994, 6.838, 11.361], [9.677, 7.718, 2.339]], "Ni": [[2.883, 1.744, 3.577], [9.439, 3.204, 3.888], [9.292, 10.837, 9.328], [2.324, 11.705, 11.187], [1.57, 9.161, 0.579], [7.137, 1.765, 0.204], [4.807, 0.857, 7.424], [7.124, 3.334, 4.689], [4.183, 7.175, 5.683], [5.322, 4.433, 9.212], [9.181, 2.97, 1.596], [4.054, 6.057, 2.019], [0.947, 3.08, 8.395], [0.282, 11.58, 0.468], [5.591, 10.733, 2.969], [7.291, 11.437, 10.53], [4.985, 2.796, 3.716], [0.987, 5.003, 0.538], [7.286, 11.206, 5.44], [9.07, 5.386, 1.354], [2.559, 0.288, 5.689], [8.708, 7.955, 6.297], [5.317, 10.844, 9.09], [2.494, 5.212, 5.669]], "Zr": [[2.33, 4.178, 3.203], [2.704, 3.855, 10.082], [6.128, 8.694, 4.773], [2.571, 11.287, 2.45], [2.733, 0.61, 8.789], [6.8, 3.654, 7.14], [7.024, 7.612, 2.058], [5.106, 5.256, 4.29], [11.391, 9.814, 2.047], [4.988, 11.654, 0.356], [5.008, 0.493, 4.984], [9.944, 3.165, 8.113], [10.176, 10.35, 6.956], [2.215, 6.951, 11.231], [9.093, 9.602, 0.072], [11.731, 1.391, 3.385], [7.002, 4.344, 1.915], [4.31, 8.714, 1.582], [11.142, 4.851, 2.619], [3.35, 9.347, 9.869], [10.918, 6.986, 0.05], [10.739, 3.785, 11.195], [6.988, 1.378, 2.792], [5.08, 5.874, 11.381], [10.85, 7.544, 4.692], [0.277, 5.906, 8.977], [11.678, 4.045, 5.655], [1.542, 2.2, 0.781], [7.449, 0.628, 7.891], [7.161, 9.496, 7.664], [9.44, 8.049, 9.275], [6.283, 8.911, 10.869], [8.399, 5.704, 4.332], [1.749, 7.47, 6.066], [0.197, 9.496, 10.137], [1.615, 7.362, 2.705], [3.656, 6.403, 8.201], [3.395, 2.986, 6.485], [0.378, 1.15, 6.785], [8.554, 10.496, 3.062], [9.375, 5.784, 7.239], [7.746, 4.058, 10.592], [0.92, 10.2, 4.953], [3.893, 9.817, 6.901], [9.193, 1.25, 5.46], [4.559, 2.926, 1.024], [5.492, 1.933, 9.791], [9.594, 0.699, 0.658], [6.88, 6.539, 8.871], [11.523, 0.836, 9.786]]}}, "run_times": ["tight r²SCAN relaxation in our DFT code, 6 runs (100 atoms): 32 to 142 s each on 16 vCPUs (AMD EPYC).", "r²SCAN relaxations in our DFT code at a strain of each sign, 24 runs (100 atoms): 84 to 256 s each on 16 vCPUs (AMD EPYC, Intel Xeon)."]}